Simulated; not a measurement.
{"formula": "LaCo3Cr4O12", "space_group": "Im-3", "property": "band gap and magnetic moments under pressure", "method": {"name": "r²SCAN+U (U = 2.3 eV on Co and 1 eV on Cr), from cells of slightly less and more volume with the shape and atoms relaxed, at 0 K", "program": "dft", "known_error": "In our tests of r²SCAN on nine mostly stiff crystals without moments, the gap's dE/d ln V was on average 1.0 eV from the measured one and its dE/dP 7 meV per GPa, though a soft crystal's error per GPa can be many times that, and those tests say nothing of a magnet's slopes."}, "notes": ["The remaining notes are on the crystal's structure and ground state.", "In our tests on oxides, the gap in r²SCAN with a U missed measured ones by 0.5 eV on average, and was about as often too wide as too narrow.", "r²SCAN+U can choose the wrong magnetic order, or give one to a crystal that really has none."], "caution": "Some of these results are doubtful; see the notes after them.", "values": {"gap_slope_with_pressure_meV_per_GPa": 4.1, "gap_slope_with_log_volume_eV": -0.91, "least_direct_gap_slope_with_log_volume_eV": -1.32, "log_moment_slope_with_log_volume": 0.4, "hydrostatic_bulk_modulus_GPa": 222}, "structure": {"cell": {"a": 7.349}, "sites": [["La", "2a", 0, 0, 0], ["Co", "6b", 0, 0.5, 0.5], ["Cr", "8c", 0.25, 0.25, 0.25], ["O", "24g", 0, 0.1746, 0.312]], "relaxed_in": "r²SCAN+U (U = 2.3 eV on Co and 1 eV on Cr)", "starting_structure": "a calculated one from the Alexandria database"}, "ground_state": {"method": "r²SCAN+U", "program": "dft", "energy_above_hull_meV_per_atom": 62, "band_gap_eV": 1.02, "magnetic_order": "antiferromagnetic"}, "notes_on_the_results": {"notes": ["With 2% less and more volume (steps of 0.02 in ln V), and the shape and atoms relaxed, in the same magnetic order, the pressure changes by +4.63 and −4.24 GPa, which is a bulk modulus of 222 GPa.", "The r²SCAN+U gap changes by +18 meV when squeezed and by −18 meV when stretched, so dE/d ln V is −0.91 eV and dE/dP is 4.1 meV per GPa.", "The least direct gap changes by +27 meV when squeezed and by −26 meV when stretched, so its dE/d ln V is −1.32 eV and its dE/dP is 6.0 meV per GPa.", "The integral of the spin density's size, which is 0.91 μB per atom, changes by −0.79% when squeezed and by +0.80% when stretched, so d ln m/d ln V is 0.40.", "A slope of under 1 eV in the volume is within the method's error, so even its sign is unsure."]}, "run_times": {"this_property": ["r²SCAN+U relaxation in a fixed cell, 3 runs (40 atoms, 5×5×5 k-mesh, spin-polarised): from 23 s (1 step) to 50 s (3 steps) on 16 vCPUs (AMD EPYC), summing to 1.8 min.", "r²SCAN+U single point with band energies, 3 runs (40 atoms, 5×5×5 k-mesh, bands at 19 k-points, spin-polarised): 30 to 37 s each on 16 vCPUs (AMD EPYC), summing to 1.7 min.", "Together these used 56 vCPU-minutes."]}}